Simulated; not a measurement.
{"formula": "Sr6GaN5", "space_group": "P6_3/mcm", "property": "effective masses", "method": {"name": "r²SCAN without spin–orbit coupling or phonons, as the bare bands' conductivity masses, averaged over each edge's carriers at 300 K", "program": "The DFT code and BoltzTraP2 26.3.1"}, "notes": ["A carrier's mass is the harmonic mean over directions.", "The distance to the next band is the least at one k-point, among the states within 0.1 eV of the edge.", "A density-of-states mass gives the effective density of states at 300 K, and can lie under the conductivity mass where a band isn't parabolic."], "caution": "Some of these results are doubtful; see the notes after them.", "structure": {"cell": {"a": 6.67, "c": 12.989}, "sites": [["Sr", "12k", 0.4074, 0, 0.124], ["Ga", "2a", 0, 0, 0.25], ["N", "4d", "1/3", "2/3", 0], ["N", "6g", 0.716, 0, 0.25]], "relaxed_in": "r²SCAN", "starting_structure": "a measured one from the Crystallography Open Database"}, "values": {"electron_mass_mₑ": 0.35, "electron_masses_by_direction_mₑ": {"in the ab plane": 0.37, "along c": 0.32}, "electron_density_of_states_mass_mₑ": 0.34, "effective_density_of_conduction_states_at_300_K_per_cm3": 5e+18, "conduction_bottom_at": "Γ", "distance_to_the_next_conduction_band_eV": 1.14, "hole_mass_mₑ": 2.8, "hole_masses_by_direction_mₑ": {"in the ab plane": 2.6, "along c": 3.4}, "hole_density_of_states_mass_mₑ": 2.5, "effective_density_of_valence_states_at_300_K_per_cm3": 9.8e+19, "valence_top_at": "Γ", "distance_to_the_next_valence_band_eV": 0.0}, "ground_state": {"method": "r²SCAN", "program": "dft", "energy_above_hull_meV_per_atom": 0, "magnetic_order": "none"}, "notes_on_the_results": {"notes": ["The gap of these bands, 0.52 eV, is well under HSE06's with spin–orbit coupling, 1.16, so their edges may be other states than the real ones, or have other shapes.", "The remaining notes are on the crystal's structure and ground state.", "At its size, the gap in r²SCAN is typically 20 to 40% too narrow, by our tests, and can be under half the real one."], "on_the_method": {"known_error": "These bands' gap is far from HSE06's, which our tests don't cover, and a light band's mass can then be off by a factor of two or more."}}, "run_times": {"this_property": ["r²SCAN single point with band energies, 5 runs (24 atoms, 75 k-points): from 6 s (bands at 21 k-points) to 72 s (bands at 320 k-points) on 16 vCPUs (AMD EPYC), summing to 2.6 min.", "BoltzTraP2, band interpolation and Boltzmann transport (24 atoms, 11 bands, 75 irreducible k-points): 4 s on 4 vCPUs (AMD EPYC).", "Together these used 42 vCPU-minutes."]}}